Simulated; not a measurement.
{"formula": "Cd2ZnO3", "space_group": "Imm2", "property": "point defect", "of": {"defect": "Li on Zn's site"}, "method": {"name": "r²SCAN supercell at one k-point, searched from several starting structures in PBEsol, corrected for its size, and set against HSE06's band edges", "program": "VASP 6.6.1, with our DFT code for the band edges and the permittivity, and pydefect 0.10.1 for the correction", "known_error": "Twenty-four acceptors' levels were 0.26 eV from measured ones on average, and mostly too deep; formation energies were 0.5 eV off for Schottky and Frenkel pairs, nearly all in halides, and a like calculation of neutral oxygen vacancies was 0.8 eV off."}, "notes": ["The remaining notes are on the crystal's structure and ground state.", "The gap of an oxide of Zn, Cd, In or tetravalent Sn in r²SCAN is often half the real one."], "caution": "Some of these results are doubtful; see the notes after them.", "structure": {"cell": {"a": 3.42, "b": 10.414, "c": 4.924}, "sites": [["Cd", "4d", 0, 0.3369, 0], ["Zn", "2a", 0, 0, 0.0044], ["O", "2b", 0, 0.5, 0.7157], ["O", "4d", 0, 0.1548, 0.7773]], "relaxed_in": "r²SCAN", "starting_structure": "a calculated one from the Alexandria database"}, "values": {"host_band_gap_eV": 1.26, "stable_charges": [1, -1], "transition_levels": [{"charges": "+1/-1", "above_valence_band_eV": 0.24, "below_conduction_band_eV": 1.02}], "formation_energy_with_fermi_level_at_valence_band_top_eV": {"+1": 1.66, "-1": 2.14}, "formation_energy_with_fermi_level_in_mid_gap_eV": 1.51, "growth_for_these_energies": {"favours_the_defect": "most", "chemical_potentials_from_elements_at_0_K_eV": {"Li": -2.47, "Zn": -2.17}, "in_equilibrium_with": ["the phases into which the crystal would decompose, in its place", "O₂ gas at 1000 K and 1 bar", "solid ZnO from the Materials Project", "solid Li₁₀Zn₄O₉ from the Materials Project"]}}, "ground_state": {"method": "r²SCAN", "program": "our DFT code", "energy_above_hull_meV_per_atom": 77, "magnetic_order": "none"}, "notes_on_the_results": {"notes": ["Charges from +1 to −1 were calculated, in a supercell of 54 atoms whose images lie 10.3 Å apart. There, at one mean-value k-point, away from Γ, VASP relaxed ten defect structures with PBEsol, and then, with r²SCAN, the best at each charge that the defect held. A relaxation stops, often at its first step in the second functional, once it is predicted to gain under 4 meV more in the first or 8 meV in the second, and that gain is counted. One that runs out of steps may have up to 50 meV left. The size correction (after Kumagai and Oba) uses a static permittivity of 11.1 to 11.8 by axis, from our DFT code's perturbation theory with r²SCAN. That functional gives this crystal a direct gap of only 0.23 eV, so the permittivity is a rough one, from a coarse k-mesh that avoids the points of high symmetry.", "Aligned by the mean electrostatic potential, HSE06's valence-band top lies 0.74 eV below r²SCAN's, and its conduction-band bottom 0.31 eV above r²SCAN's, whose gap is 0.22 eV with the supercell's settings. Unless it is said below, a deep level stays put while those edges move, so its depth changes by that edge's shift.", "The level (+1/−1) takes more than one electron at once (negative U), and there the charge 0 lies 0.18 eV higher by a hydrogen-like estimate.", "At a charge of −1, it has 4 O at 1.94 to 2.05 Å, where Zn had 4 O at 1.96 to 2.00 Å. At a charge of +1, it has 4 O at 1.93 Å, where Zn had 4 O at 1.96 to 2.00 Å, and lies 0.4 Å off the site, and 2 O atoms have moved 0.9 Å off their sites, and two O have formed a bond of 1.52 Å.", "These energies put the crystal 77 meV per atom above its competing phases of other formulas, so it is taken as level with them, which narrows the chemical potentials' range or fixes them.", "O₂ is taken as no richer than at 1000 K and 1 bar, and all else is at 0 K. No growth is in equilibrium with so unstable a crystal. Its own atoms' chemical potentials are on average 0.08 eV higher than those that are used, and one element's may be many times that, which would shift the formation energies, but not the levels.", "The level (+1/−1) lies inside r²SCAN's own valence band, and would leave the gap if it moved with that edge to HSE06's. This Li has no valence electron left to give once the defect's charge is −1, so at +1 the further holes are on the host's atoms. Only the nearest neighbours are listed, so longer bonds may be left out."]}, "run_times": {"this_property": ["Our DFT code, r²SCAN single point (6 atoms, 120 k-points): 5 s on 4 vCPUs (Intel Xeon 6975P-C).", "Our DFT code, HSE06 single point (6 atoms, 243 k-points): 35 s on 16 vCPUs (AMD EPYC).", "Our DFT code, r²SCAN single point with band energies (6 atoms, 243 k-points, bands at 4 k-points): 11 s on 4 vCPUs (Intel Xeon 6975P-C).", "Our DFT code, r²SCAN DFPT permittivity and Born charges with their ground state (6 atoms, 135 k-points): 6.2 min on 4 vCPUs (AMD EPYC 7R32).", "Our DFT code, r²SCAN DFPT Γ-point phonons with their ground state (6 atoms, 135 k-points): 12 min on 4 vCPUs (Intel Xeon 6975P-C).", "pydefect, finite-size charge corrections, 11 runs: 3 s each on 4 vCPUs (AMD EPYC), summing to 33 s.", "Its runs, timed or not, include those on the perfect crystal, and any on an element, but not those behind its hull of competing phases."]}}